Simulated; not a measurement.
{"formula": "Mg2Rh5Si3", "space_group": "Cmc2_1", "property": "orbital make-up of the electronic states", "method": {"name": "r²SCAN, with Löwdin's projections of the states", "program": "our DFT code", "known_error": "In our tests on 61 crystals, our DFT code and VASP agreed within 0.05 eV on a centre and 1 point on a share nine times in ten, but another choice of orbitals often changes a share by 10 to 60% of itself, and typically moves a centre by 0.1 eV, or by 0.3 for an early metal's d and 0.7 for a metal's p."}, "notes": ["Our DFT code projects the states on free atoms' orbitals, made orthogonal by Löwdin's method, and our own script averages over energy, so counts and shares are approximate.", "A shell's centre is the mean energy of the middle 80% of its filled states, over all its element's atoms, and its marks are the means around their 10% and 90% points. Its count includes its share of the bonds, so a formally empty shell has one too.", "Energies are from the Fermi level, and states are counted down to −12 eV, or −17 for Si 3p. A shell may have gaps between its marks, so its centre is a mean and needn't be a level. Weight in a distant band can pull a mark far out, and the centre too.", "Densities of states are of both spins, and are converged to about 5%, except beside narrow peaks and in dips. Those at the Fermi level are averaged over about 0.1 eV, so beside a steep edge they take in its tail.", "The rest of the states lies in shells that aren't named, such as most elements' outer s, or in no orbital, as between the atoms. Most metals' empty p shells aren't projected on, so their neighbours' counts and shares take in part of that weight."], "structure": {"cell": {"a": 3.948, "b": 24.108, "c": 5.979}, "sites": [["Mg", "4a", 0, 0.015, 0], ["Mg", "4a", 0, 0.3302, 0.028], ["Rh", "4a", 0, 0.0954, 0.3654], ["Rh", "4a", 0, 0.204, 0.8131], ["Rh", "4a", 0, 0.2076, 0.2655], ["Rh", "4a", 0, 0.3717, 0.529], ["Rh", "4a", 0, 0.449, 0.1764], ["Si", "4a", 0, 0.1073, 0.7713], ["Si", "4a", 0, 0.2748, 0.5421], ["Si", "4a", 0, 0.4532, 0.7843]], "relaxed_in": "r²SCAN", "starting_structure": "a calculated one from the Alexandria database"}, "values": {"filled_shells": {"Rh 4d": {"electrons_per_atom": 8.5, "centre_eV": -3.05, "lower_mark_eV": -5.4, "upper_mark_eV": -1.1}, "Si 3p": {"electrons_per_atom": 2.9, "centre_eV": -4.47, "lower_mark_eV": -6.3, "upper_mark_eV": -1.4}}, "states_at_the_fermi_level_per_eV_per_atom": 0.41, "mean_states_per_eV_per_atom_in_ranges_from_the_fermi_level": {"−1.5 to 0 eV": 0.57, "−0.3 to 0 eV": 0.39, "0 to 0.3 eV": 0.37, "0 to 1.5 eV": 0.36}, "shares_at_the_fermi_level_percent": {"Rh 4d": 62, "Si 3p": 21, "the rest": 17}, "states_at_the_fermi_level_per_eV_per_atom_of_its_element": {"Rh 4d": 0.51, "Si 3p": 0.3}}, "ground_state": {"method": "r²SCAN", "program": "our DFT code", "energy_above_hull_meV_per_atom": 49, "magnetic_order": "none"}, "notes_on_the_results": {"notes": ["Within 1.5 eV of the Fermi level the density of states, per eV and atom and averaged over about 0.1 eV, is highest (0.93) at −1.40 eV. Within 1.5 eV of the Fermi level it is lowest (0.28) at the upper end of that range."]}, "run_times": {"this_property": ["Our DFT code, r²SCAN single point with density of states (20 atoms, 486 k-points, 3,179-point k-mesh for the density of states): 7.6 min on 16 vCPUs (Intel Xeon)."]}}